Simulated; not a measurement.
{"series": "Knocking the modifier's own atom off bare Mo(110), along the normal (1 in the cell, or 1.2 per nm²)", "what_changes": "the modifier, and with it the site", "about": "These values are gathered from the members' own records, and the series may have further members that aren't given here. A pair of members is compared in the methods that have both. The methods disagree on it if two put it in opposite orders, each by more than any stated margin, and it's otherwise too close to tell if one is within that margin. Signs are counted likewise. A percentage is null where the mean size is within the margin. Agreement between methods doesn't show that they're right.", "quantities": [{"quantity": "the least kick that takes it off, in eV", "methods_and_checks": ["Molecular dynamics in r²SCAN in VASP, on few k-points, with each threshold found to within 3%. Where surfaces are compared, each has one site, chosen for its few bonds to the host, and beside a foreign atom if any is. It needn't be the easiest site. A group's atoms all get the same velocity, and the threshold for a recoil of just one of them could be quite different. A sample was searched again in other functionals. Three thresholds in r²SCAN were checked against electron-beam damage. A threshold's largest part is the energy to free an atom, which was checked by 24 elements' cohesive energies, without zero-point or spin–orbit terms. In r²SCAN those are a mean of 0.36 eV (6%) off, and the differences between elements 0.51 eV (25%), of which 94% have the right sign. The three thresholds meet the marks that were set beforehand, but those differences miss theirs, of 20%, so a comparison between elemental solids is rough."], "members": [{"member": "added Br: Br from atom 60, with 3 bonds to Mo", "r²SCAN": 4.23}, {"member": "added Cl: Cl from atom 60, with 3 bonds to Mo", "r²SCAN": 4.51}, {"member": "added F: F from atom 60, with 3 bonds to Mo", "note": "Its own record lists doubts.", "r²SCAN": 5.3}, {"member": "added H: H from atom 60, with 3 bonds to Mo", "r²SCAN": 3.17}, {"member": "added N: N from atom 60, with 4 bonds to Mo", "r²SCAN": 6.77}, {"member": "added S: S from atom 60, with 4 bonds to Mo", "r²SCAN": 6.58}]}, {"quantity": "the frozen removal energy, in eV", "methods_and_checks": ["In VASP, on few k-points. The energy to take the kicked atoms far away with every atom frozen, theirs and the slab's, as single points on the r²SCAN structure. The slab and the free atoms are each neutral, and each the lowest that a few starting spins led to. The other methods start from r²SCAN's electronic states, and only rVV10 has long-range dispersion. Nothing relaxes, so it's more than a desorption energy. It can't be measured."], "members": [{"member": "added Br: Br from atom 60, with 3 bonds to Mo", "r²SCAN": 4.12, "r²SCAN+rVV10": 4.32, "PBEsol": 4.38, "RPBE": 3.53}, {"member": "added Cl: Cl from atom 60, with 3 bonds to Mo", "r²SCAN": 4.42, "r²SCAN+rVV10": 4.59, "PBEsol": 4.74, "RPBE": 3.91}, {"member": "added F: F from atom 60, with 3 bonds to Mo", "note": "Its own record lists doubts.", "r²SCAN": 5.21, "r²SCAN+rVV10": 5.29, "PBEsol": 5.51, "RPBE": 4.75}, {"member": "added H: H from atom 60, with 3 bonds to Mo", "r²SCAN": 3.15, "r²SCAN+rVV10": 3.19, "PBEsol": 3.24, "RPBE": 2.89}, {"member": "added N: N from atom 60, with 4 bonds to Mo", "r²SCAN": 6.59, "r²SCAN+rVV10": 6.7, "PBEsol": 7.35, "RPBE": 6.36}, {"member": "added S: S from atom 60, with 4 bonds to Mo", "r²SCAN": 6.33, "r²SCAN+rVV10": 6.52, "PBEsol": 6.77, "RPBE": 5.76}], "agreement": {"margin": 0.1, "all methods": {"on_each_member's_sign": {"agree": 6, "disagree": 0}, "on_each_pair's_order": {"agree": 15, "disagree": 0}}, "r²SCAN+rVV10 against r²SCAN": {"on_each_member's_sign": {"agree": 6, "disagree": 0}, "on_each_pair's_order": {"agree": 15, "disagree": 0}, "mean_difference": 0.132, "mean_absolute_difference_as_percent_of_the_mean_size": 2.6, "mean_absolute_difference_in_changes_between_members_as_percent_of_their_mean_size": 4.8}, "PBEsol against r²SCAN": {"on_each_member's_sign": {"agree": 6, "disagree": 0}, "on_each_pair's_order": {"agree": 15, "disagree": 0}, "mean_difference": 0.362, "mean_absolute_difference_as_percent_of_the_mean_size": 7.3, "mean_absolute_difference_in_changes_between_members_as_percent_of_their_mean_size": 15.9}, "RPBE against r²SCAN": {"on_each_member's_sign": {"agree": 6, "disagree": 0}, "on_each_pair's_order": {"agree": 15, "disagree": 0}, "mean_difference": -0.437, "mean_absolute_difference_as_percent_of_the_mean_size": 8.8, "mean_absolute_difference_in_changes_between_members_as_percent_of_their_mean_size": 11.3}}}]}